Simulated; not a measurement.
{"formula": "Li3CrO4", "space_group": "P2_12_12_1", "property": "magnetic ground state among collinear orders", "method": {"name": "r²SCAN+U (U = 1 eV on Cr)", "program": "dft", "known_error": "On oxides and halides with a U in our tests, it told rightly whether a magnet has a net moment or is an antiferromagnet in 158 of 184, missed measured ordered moments by 0.3 μB on average, and gave an order to 10 of 11 that really have none. Its competing phases and elements may have used one too. Put on one zero, their energies agreed within 0.13 meV per atom in nine of ten, but about one magnetic run in fifty ended in another state."}, "notes": ["The moments are spins alone, and a site's is that within a sphere whose radius is about 0.4 of its atom's shortest bond.", "With a U, an order of the d orbitals can distort a crystal far more than it really does."], "caution": "Some of these results are doubtful; see the notes after them.", "structure": {"cell": {"a": 5.026, "b": 6.281, "c": 10.775}, "sites": [["Li", "4a", 0.1872, 0.2465, 0.4156], ["Li", "4a", 0.1926, 0.754, 0.4168], ["Li", "4a", 0.1973, 0.0034, 0.172], ["Cr", "4a", 0.1847, 0.4974, 0.6637], ["O", "4a", 0.1548, 0.9981, 0.8375], ["O", "4a", 0.1993, 0.2818, 0.0896], ["O", "4a", 0.2043, 0.4972, 0.3122], ["O", "4a", 0.2146, 0.7256, 0.0879]], "relaxed_in": "r²SCAN+U (U = 1 eV on Cr)", "starting_structure": "a calculated one from the Materials Cloud three-dimensional crystals database, as copied in the data set Massive Atomic Diversity"}, "values": {"magnetic_order": "ferromagnetic", "kind_of_order_is_decided_in_this_method": true, "net_moment_μB_per_formula_unit": 1.0, "magnetisation_T": 0.14, "site_moments_μB": {"Cr": 0.8}, "list_of_orders": [{"order": "parallel spins", "energy_meV_per_magnetic_atom": 0}, {"order": "spins opposed in none of the Cr–Cr pairs at 4.10 Å, none at 4.83 Å and all at 5.33 Å", "energy_meV_per_magnetic_atom": 2.2}, {"order": "spins opposed in all of the Cr–Cr pairs at 4.10 Å, none at 4.83 Å and half at 5.33 Å", "energy_meV_per_magnetic_atom": 4.2}, {"order": "spins opposed in half of the Cr–Cr pairs at 4.10 Å, 1/4 at 4.83 Å and half at 5.33 Å", "energy_meV_per_magnetic_atom": 4.2}]}, "ground_state": {"method": "r²SCAN+U", "program": "dft", "energy_above_hull_meV_per_atom": 6}, "notes_on_the_results": {"notes": ["By their coarse meshes of k-points, the list's energies can be several meV off.", "The crystal's relaxation began in space group Pnma with 32 atoms in the primitive cell, and didn't keep that symmetry.", "The crystal lies 6 meV per atom above another structure of this formula, one from the Materials Project in space group Pmn2_1.", "This is the lowest state found from 14 collinear starts. The list's distances and energies, per Cr, are from rougher runs with fewer k-points, on the structure relaxed from parallel spins. With the full k-points, and relaxed only where that promised a gain, the best other state lies 2.2 meV per Cr higher. The list leaves out further states, from +5.0 up.", "The electrons with a U may settle in several states, and this is the lowest that a search found in this cell. The orbitals with a U have less symmetry than the starting structure, and the atoms were free to follow.", "In our tests on oxides of tetravalent or pentavalent Cr, so narrow a gap in r²SCAN with a U was typically a quarter of HSE06's. So it may be several times too narrow, though the only one that we could set against measurement was too wide."]}}